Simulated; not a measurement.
{"formula": "Ca3Pt8Ge", "space_group": "R3m", "property": "Bader charges", "method": {"name": "r²SCAN, with Bader's analysis of the density", "program": "our DFT code", "known_error": "In our tests on over 100 crystals, our DFT code's and VASP's mean charges of an element differed by 0.01 e in the median, and by about 0.3 e at most, in perchlorates, where our DFT code's match a calculation with all the electrons."}, "notes": ["Sites are numbered by element in the order of the structure's list, and are given only where an element's atoms differ by 0.05 e or more.", "A Bader charge is not an oxidation state: in a salt it's usually smaller, and in an alloy it also counts how the atoms share the space.", "Our own script averages the atoms' charges, and gives any maximum of the density on a bond between two like atoms of a non-metal or metalloid to those atoms.", "Electrons between the atoms, as in an electride, count as an atom's unless the density has a maximum there.", "The values leave out spin–orbit coupling."], "values": {"mean_charges_e": {"Ca": 1.44, "Pt": -0.59, "Ge": 0.4}, "charges_of_unlike_sites_e": {"Pt1": -0.48, "Pt2": -0.62, "Pt3": -0.65, "Pt4": -0.56}, "mean_basin_volumes_Å3": {"Ca": 12.7, "Pt": 20.9, "Ge": 18.4}}, "structure": {"cell": {"a": 5.413, "c": 26.495}, "sites": [["Ca", "3a", 0, 0, 0], ["Ca", "3a", 0, 0, 0.1321], ["Ca", "3a", 0, 0, 0.5208], ["Pt", "3a", 0, 0, 0.317], ["Pt", "3a", 0, 0, 0.8195], ["Pt", "9b", 0.164, 0.836, 0.4035], ["Pt", "9b", 0.1671, 0.8329, 0.9015], ["Ge", "3a", 0, 0, 0.6626]], "relaxed_in": "r²SCAN", "starting_structure": "a calculated one from the Alexandria database"}, "ground_state": {"method": "r²SCAN", "program": "our DFT code", "energy_above_hull_meV_per_atom": 76, "magnetic_order": "none"}, "run_times": {"this_property": ["Our DFT code, r²SCAN single point with Bader charges (12 atoms, 500 k-points): 74 s on 4 vCPUs (Intel Xeon)."]}}